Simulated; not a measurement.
{"film": "amorphous In–Ga–Zn oxide (In:Ga:Zn = 2:2:1)", "defect": "one added H", "method": "Plane-wave PAW DFT in VASP 6.6.1, with the potentials In_d, Ga_d_GW, Zn, O and H, at 450 eV, in a periodic amorphous cell of about 72 metal atoms, made self-consistent at the one k-point (¼, ¼, ¼). Each run begins with a rough one in PBEsol, which in a charged cell gives a BRMIX warning, as it starts from neutral atoms. Every run is a single point at a structure that r²SCAN relaxed in our DFT code, in a cell that a learned potential had quenched. A defect's structure is a minimum from a search about one site. It needn't be the lowest there, nor its charge the stable one. The cell has one defect for about 100 O, and a uniform background cancels any charge. Its O are matched to the perfect film's by the least movement, which also names any vacant site, and a distance from the defect is from the nearest of that site and its H. r²SCAN and LAK are meta-GGAs, and HSE06 is a screened hybrid. A shift is a core electron's binding energy, as XPS sees it, less its element's mean in the perfect cell. An initial-state shift has no hole, and is that of the depth of r²SCAN's 1s level, for the metals too. A shift with the hole comes from the cost in total energy of taking an electron from one atom's O 1s, In 3d, Ga 2p or Zn 2p shell and out of the cell, while the valence electrons relax, without spin, and the atoms and the other core electrons are held. That cost less the 1s level's depth is set against its mean over eight O, or two atoms of that metal, drawn at random from the perfect cell, and the difference is added to the initial-state shift. A defect's cell is aligned with the perfect one on the levels of the half of the atoms that lie furthest from the defect. The atoms described are any hydroxyl's O, the nearest metal to any H on metal and, where electrons are trapped, the nearby metal or pair of metals whose spheres gain most s electrons in r²SCAN. Beside an H, those must also match the metals that hold the electrons in our DFT code. If that leaves no O or no metal, the most changed one is added, which is that within 4 Å whose 1s level the defect moves most, up or down. In, Ga and Zn count as bonded to O within 2.65, 2.35 and 2.5 Å, and to H within 2.45, 2.2 and 2.25, and H to O within 1.3.", "film's_making": "The film is modelled by 8 cubic, periodic and stoichiometric cells of 168 atoms, with no surface and no hydrogen of their own. A learned potential cooled each from a melt, at 10 K/ps from 1,900 to 700 K, at no pressure. r²SCAN relaxed the cells to zero pressure, though a cube keeps a shear stress of about 1 GPa, and aged them: it put a vacancy (neutral, and +2) or a proton at each O, or a hydride beside each metal atom, relaxed, undid that and relaxed again, and kept any form that was over 0.04 eV lower with no O–O or metal–metal bond. A wider search can still find lower ones. A sputtered or ALD film isn't made so, and its structure may differ.", "known_errors": "An initial-state shift can have the wrong sign beside a defect: in our first 450 or so defects, r²SCAN's hole added 0.4 to 1.0 eV at a hydroxyl, and took 0.3 to 1.0 eV from a metal with trapped electrons, 0.2 ± 0.1 from a hydride's metal and 0.1 ± 0.2 from an O beside a vacancy. Beside a charged defect that was alone, with no free carriers, the shifts would be roughly 0.2 eV higher for each positive charge and lower for each negative one, which can be 100% of them, and that isn't added. The few drawn atoms leave the zero of the shifts with a hole unsure by about 0.04 eV, or 8% of a shift of 0.5 eV. In five defects' cells, a cutoff of 600 eV or four k-points moved r²SCAN's shifts by at most 0.01 eV, or 2% of their mean size. Between gases, such shifts were within about 5% of those of PySCF with all electrons, though each metal had only two or three gases. No larger cell was tried, and no second code has repeated a film.", "lab_check": "Against hydroxyls' measured O 1s shifts in eight crystalline hydroxides and oxyhydroxides, r²SCAN's were 14% (0.16 eV) off on average, mostly too small, which passes our bar of 25%. LAK's and HSE06's were 12% off. In amorphous InGaZnO₄, ZnGa₂O₄ and ZnAl₂O₄, seven separations of O 1s from a metal's line, less the same in that metal's own oxide, were 92% (0.23 eV) off in r²SCAN, which misses that bar, though the sources themselves scatter by 0.1 to 0.3 eV. The shifts of metal–metal bonds in GaSe and InSe had the right sign and were 33% too small, but are too few for a test. No shift at a vacancy or a hydride was checked.", "series": "XPS shifts: added H atoms in amorphous In–Ga–Zn oxide (In:Ga:Zn = 2:2:1)", "cell": {"name": "cell 2, site 108", "atoms_with_no_defect": "In28 Ga28 Zn14 O98", "side_Å": 12.9, "film's_density_g/cm³": 5.88}, "charge": "−1", "hydrogen_is": "a hydroxyl", "atoms_within_4_Å_of_the_defect_or_described_below,_by_their_numbers_in_this_cell,_xyz_in_Å": "H 168: 0.00 0.00 0.00; O 76: 0.29 -0.76 -0.52; O 140: -1.92 0.63 -0.78; Ga 49: -1.46 -0.95 -1.62; O 116: 0.73 -0.52 2.32; O 87: 2.44 0.69 -0.33; In 0: 2.16 -1.09 0.85; In 19: 1.49 -0.03 -2.31; O 81: 0.61 2.54 0.86; O 108: 0.37 1.83 -2.54; In 9: -1.28 2.52 -1.43; In 1: 0.48 1.64 2.71; O 155: -1.87 -2.55 -0.54; O 132: 0.80 -2.91 1.17; O 165: -0.31 -0.92 -3.10; Ga 37: -0.46 -2.31 2.42; O 130: -2.11 -1.38 2.26; Zn 64: 0.09 -3.39 -0.62; Ga 33: 2.41 2.46 0.16; Ga 53: -3.38 1.12 0.32; O 83: 1.34 -2.95 -2.01; O 113: -2.49 2.94 0.31; Ga 29: -3.12 -2.11 0.85; O 105: -1.40 1.43 3.46; In 13: 4.29 0.23 -2.00", "about_this_form": ["Its H is bonded as at charge +1, and metals nearby trap the two further electrons. Except in Ga-rich films with no In, such forms nearly always lie over their site's form at +1 in HSE06, even with the Fermi level at the conduction edge.", "The film doesn't go back once this defect is undone, so its changes include a lasting rearrangement."], "atoms": [{"line": "O 1s of atom 76", "is": "a hydroxyl's O", "neighbours_(and_how_many_O_each_metal_has)": "Ga at 2.07 Å (5 O), In at 2.27 Å (5 O), In at 2.35 Å (6 O); H at 0.969 Å", "from_the_defect_Å": 0.97, "in_the_perfect_film": "Zn at 1.98 Å (4 O), In at 2.01 Å (4 O), In at 2.06 Å (5 O)", "moved_from_there_Å": 3.55, "initial-state_shift_in_r²SCAN_eV": 0.25, "of_which_the_change_from_the_perfect_film_eV": 0.5, "shift_with_the_hole_eV": {"r²SCAN": 0.89, "LAK": 0.99, "HSE06": 0.87}}, {"line": "In 3d of atom 13", "is": "a metal with a share of the trapped electrons", "neighbours": "O at 2.10, 2.15, 2.21 and 2.53 Å; nearest metal In at 2.83 Å", "from_the_defect_Å": 4.74, "in_the_perfect_film": "O at 2.01, 2.05, 2.08 and 2.10 Å; nearest metal Ga at 3.13 Å", "moved_from_there_Å": 0.57, "s_electrons_gained_in_r²SCAN": 0.11, "initial-state_shift_in_r²SCAN_eV": 0.09, "of_which_the_change_from_the_perfect_film_eV": 0.18, "shift_with_the_hole_eV": {"r²SCAN": -0.53, "LAK": -0.57, "HSE06": -0.57}}, {"line": "In 3d of atom 19", "is": "a metal with a share of the trapped electrons", "neighbours": "O at 2.15, 2.18, 2.27, 2.31 and 2.39 Å; nearest metal In at 2.83 Å", "from_the_defect_Å": 2.74, "in_the_perfect_film": "O at 2.06, 2.06, 2.07, 2.15 and 2.24 Å; nearest metal Ga at 3.32 Å", "moved_from_there_Å": 0.18, "s_electrons_gained_in_r²SCAN": 0.07, "initial-state_shift_in_r²SCAN_eV": 0.19, "of_which_the_change_from_the_perfect_film_eV": 0.43, "shift_with_the_hole_eV": {"r²SCAN": -0.39, "LAK": -0.42, "HSE06": -0.46}}], "other_atoms_within_4_Å": {"columns": "the atom (and its neighbours), its distance from the defect in Å, its initial-state shift in r²SCAN, and the change in that from the perfect film, in eV", "rows": ["O 140 (InGa2) 2.16 -0.15 -0.23", "Ga 49 (5 O, was 4 O) 2.38 -0.03 -0.15", "O 116 (In3Ga) 2.49 -0.03 0.13", "O 87 (In3Ga, was In2Ga) 2.56 -0.42 -0.24", "In 0 (6 O, was 5 O) 2.57 0.52 0.19", "O 81 (In2Ga) 2.75 0.26 0.06", "O 108 (In3Ga, was In3) 3.15 -0.07 0.30", "In 9 (5 O) 3.16 -0.34 0.05", "In 1 (5 O) 3.20 0.26 -0.04", "O 155 (InGa2Zn) 3.21 0.58 -0.08", "O 132 (In2GaZn, was InGaZn) 3.24 -0.33 -0.06", "O 165 (In2Ga) 3.25 -0.45 -0.49", "Ga 37 (5 O) 3.38 -0.16 0.01", "O 130 (Ga3) 3.39 0.63 0.03", "Zn 64 (4 O) 3.45 -0.12 0.08", "Ga 33 (4 O) 3.45 -0.01 -0.21", "Ga 53 (5 O) 3.58 -0.17 -0.08", "O 83 (InZn2) 3.81 -0.65 0.37", "O 113 (In3Ga) 3.86 -0.20 -0.04", "Ga 29 (4 O) 3.86 0.15 0.02", "O 105 (InGaZn, was InGa2Zn) 4.00 -0.20 -0.24"]}, "initial-state_shifts_in_r²SCAN_of_the_cell's_97_O_other_than_a_hydroxyl's": {"mean_change_from_the_perfect_film_of_the_12_within_4_Å_eV": -0.04, "greatest_eV": {"here": 0.69, "at_the_same_sites_in_the_perfect_film": 0.96}, "number_over_+0.8_eV": {"here": 0, "at_the_same_sites_in_the_perfect_film": 1}}, "rough_addition_to_the_shifts_beside_the_defect_if_it_were_alone,_with_no_background_or_free_carriers,_as_a_point_charge_in_the_film's_calculated_static_permittivity_eV": -0.21, "mean_seconds_for_one_hole_on_16_vCPUs,_with_the_last_two_starting_from_r²SCAN's_orbitals": {"the start in PBEsol": 236, "r²SCAN": 443, "LAK": 558, "HSE06": 2741}, "run_times": ["r²SCAN ground state, with core levels and field gradients, in VASP, 2 runs (168 to 169 atoms): 610 to 704 s each on 16 vCPUs (AMD EPYC, Intel Xeon).", "single points with a core hole in r²SCAN, then LAK, then HSE06, in VASP, 3 runs (169 atoms): 3,518 to 4,583 s each on 16 vCPUs (AMD EPYC, Intel Xeon).", "LAK ground state, with core levels and field gradients, in VASP (169 atoms): 724 s on 16 vCPUs (Intel Xeon).", "HSE06 ground state, with core levels and field gradients, in VASP (169 atoms): 3,045 s on 16 vCPUs (Intel Xeon)."]}